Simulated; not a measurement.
{"formula": "Na2S", "space_group": "Fm-3m", "property": "the elastic constants, and the bulk, shear and Young's moduli", "method": {"name": "small strains, starting from the crystal as relaxed in rVV10", "program": "VASP 6.6.1", "run_in": "rVV10", "as_run": ["VASP strained the relaxed crystal, in rVV10."], "in_general": "The cell is strained slightly along each independent direction, its atoms are relaxed, and the elastic constants are read from the stresses, in the ground state's own method and magnetic order. The moduli are Hill's means for a dense polycrystal at 0 K. They say how a perfect crystal gives at first, and nothing of when it yields or breaks. Our DFT code, VASP or ABINIT gives the forces and stresses, and our own scripts fit the constants to them. Outside our DFT code they also relax the atoms, and they correct VASP's stress for its cutoff."}, "notes": ["VASP strained the relaxed crystal, in rVV10."], "structure": {"cell": {"a": 6.52}, "sites": [["Na", "8c", 0.25, 0.25, 0.25], ["S", "4a", 0, 0, 0]], "relaxed_in": "rVV10", "starting_structure": "a measured one from the Crystallography Open Database"}, "values": {"bulk_modulus_in_GPa": 30, "shear_modulus_in_GPa": 19, "Young's_modulus_in_GPa": 46}, "notes_on_the_results": {"notes": ["Elastic constants in GPa (atoms relaxed under strains of about 1%): C₁₁ = 55.9, C₁₂ = 17.6, C₄₄ = 18.1.", "A polycrystal, by Hill's mean: bulk modulus 30.4 GPa, shear modulus 18.5 GPa, Young's modulus 46.2 GPa, Poisson's ratio 0.25."]}, "run_times": {"this_calculation": ["The learned potential PET-OMat, finite-difference Hessian to precondition DFT's relaxation, 2 runs (3 atoms): 10 s each on 4 vCPUs (AMD EPYC).", "VASP, rVV10 relaxation in a fixed cell for the elastic constants, 2 runs (3 atoms, 7×7×7 k-mesh, 2 steps): 29 to 31 s each on 16 vCPUs (AMD EPYC).", "Together these used 17 vCPU-minutes."]}}